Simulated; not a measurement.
{"formula": "Ca2InOsO6", "space_group": "P2_1/c", "property": "effective masses", "method": {"name": "r²SCAN without spin–orbit coupling or phonons, as the bare bands' conductivity masses, averaged over each edge's carriers at 300 K", "program": "The DFT code and BoltzTraP2 26.3.1", "known_error": "We have no test on magnets, whose masses depend strongly on the functional."}, "notes": ["A carrier's mass is the harmonic mean over directions.", "The distance to the next band is the least at one k-point, among the states within 0.1 eV of the edge.", "The masses are averaged over magnetic domains.", "Spin–orbit coupling on its heavy atoms can change the masses markedly.", "The moments are held in their order, which a real crystal may have lost at 300 K. Another order, even of nearly the same energy, can halve or double a heavy mass.", "The remaining notes are on the crystal's structure and ground state.", "With spin–orbit coupling a gap in r²SCAN is usually too narrow, so it needn't be nearer the real one than the gap without.", "The magnetic orders were compared without spin–orbit coupling, which is strong on Os, and can change which is lowest.", "r²SCAN can choose the wrong magnetic order, or give one to a crystal that really has none."], "caution": "Some of these results are doubtful; see the notes after them.", "structure": {"cell": {"a": 5.476, "b": 5.691, "c": 9.564, "beta": 124.81}, "sites": [["Ca", "4e", 0.2646, 0.0584, 0.7487], ["In", "2a", 0, 0, 0], ["Os", "2d", 0.5, 0, 0.5], ["O", "4e", 0.1559, 0.0402, 0.2623], ["O", "4e", 0.2607, 0.6887, 0.0523], ["O", "4e", 0.376, 0.2128, 0.0588]], "relaxed_in": "r²SCAN", "starting_structure": "a calculated one from the Materials Project"}, "values": {"electron_mass_mₑ": 1.6, "electron_masses_by_direction_mₑ": {"at 8° from the normal to the ab plane": 1.2, "along b": 1.8, "at 8° from a": 1.8}, "electron_density_of_states_mass_mₑ": 1.5, "effective_density_of_conduction_states_at_300_K_per_cm3": 4.5e+19, "distance_to_the_next_conduction_band_of_its_spin_eV": 0.08, "hole_mass_mₑ": 2.6, "hole_masses_by_direction_mₑ": {"normal to the ab plane": 2.0, "along b": 2.7, "along a": 3.4}, "hole_density_of_states_mass_mₑ": 2.5, "effective_density_of_valence_states_at_300_K_per_cm3": 9.9e+19, "distance_to_the_next_valence_band_of_its_spin_eV": 0.13}, "ground_state": {"method": "r²SCAN", "program": "dft", "energy_above_hull_meV_per_atom": 0, "magnetic_order": "antiferromagnetic"}, "notes_on_the_results": {"notes": ["The gap of these bands, 1.17 eV, is well under HSE06's, 2.36, so their edges may be other states than the real ones, or have other shapes.", "The magnetic cell is twice as large as the crystal's primitive cell. That folds the bands, so the next band can be the same one, brought from another wavevector.", "The remaining notes are on the crystal's structure and ground state.", "The ground state's band edges weren't searched for again with spin–orbit coupling, so its gap with that may be too wide.", "Without a U, the gap in r²SCAN of a compound with moments on an open d shell can be several times too narrow."]}, "run_times": {"this_property": ["r²SCAN single point with band energies, 5 runs (40 atoms, 96 k-points, spin-polarised): from 91 s (bands at 56 k-points) to 3.8 min (bands at 267 k-points) on 16 vCPUs (AMD EPYC), summing to 14 min.", "BoltzTraP2, band interpolation and Boltzmann transport (40 atoms, 24 bands, 579 irreducible k-points): 13 s on 4 vCPUs (AMD EPYC).", "Together these used 3.7 vCPU-hours."]}}